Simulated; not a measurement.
{"formula": "AlVO4", "space_group": "P6_3mc", "property": "Seebeck coefficient against doping and temperature", "of": {"carriers": "holes"}, "method": {"name": "Boltzmann equation at a constant relaxation time, on HSE06's bands with spin–orbit coupling, as our own script fitted them to its levels and r²SCAN's", "program": "The DFT code and BoltzTraP2 26.3.1", "known_error": "In our only tests with gaps over 1 eV in r²SCAN, on three oxides and TiCoSb, whose gaps reach 2.2 eV, it fell short of all 14 measured coefficients, typically by a third. Our checks add no k-points between the lines that a note describes, so a value can occasionally be off by several times what they show, above all where many bands cross near an edge, as in a supercell."}, "notes": ["Each mass is that of one parabolic band with as many holes and the same conductivity or Seebeck coefficient.", "The values without an axis are for grains of all orientations side by side.", "While one sign of carrier conducts, the coefficient depends on how the relaxation time changes with energy, and not on its length. The second set of values has scattering in proportion to the density of states, which in doped crystals missed measurements by more, nearly always falling short, and sometimes had the wrong sign.", "Doping only moves the Fermi level in the static crystal's bands, which is crude at 10²¹ per cm³. Phonon drag and polarons are left out, and whether the crystal can be so doped or so heated isn't calculated.", "The remaining notes are on the crystal's structure and ground state.", "In our tests on thirteen oxides of pentavalent V, the gap in r²SCAN was from 13% narrower than the measured one to 30% wider, and more often wider."], "caution": "Some of these results are doubtful; see the notes after them.", "structure": {"cell": {"a": 5.624, "c": 9.169}, "sites": [["Al", "2b", "1/3", "2/3", 0], ["V", "2b", "1/3", "2/3", 0.3754], ["O", "2b", "1/3", "2/3", 0.1903], ["O", "6c", 0.4977, 0.5023, 0.4369]], "relaxed_in": "r²SCAN", "starting_structure": "a calculated one from the Open Quantum Materials Database"}, "values": {"net_doping_per_cm3": [1e+18, 1e+19, 1e+20, 1e+21], "seebeck_coefficient_microvolt_per_K": {"300 K": [768, 569, 371, 173], "600 K": [823, 624, 426, 227], "900 K": [853, 654, 456, 257]}, "seebeck_coefficient_with_scattering_by_density_of_states_microvolt_per_K": {"300 K": [763, 564, 366, 172], "600 K": [823, 625, 426, 228], "900 K": [854, 655, 457, 258]}, "seebeck_coefficient_by_axis_microvolt_per_K": {"a": {"300 K": [762, 564, 365, 169], "600 K": [819, 620, 422, 224], "900 K": [851, 653, 454, 256]}, "c": {"300 K": [777, 578, 379, 180], "600 K": [828, 630, 431, 232], "900 K": [855, 657, 458, 259]}}, "conductivity_over_relaxation_time_1e18_per_ohm_m_s": {"300 K": [0.012, 0.12, 1.2, 12], "600 K": [0.011, 0.11, 1.1, 11], "900 K": [0.01, 0.1, 1.0, 10]}, "conductivity_over_relaxation_time_by_axis_1e18_per_ohm_m_s": {"a": {"300 K": [0.011, 0.11, 1.1, 11], "600 K": [0.01, 0.1, 1.0, 9.7], "900 K": [0.0092, 0.092, 0.92, 9.0]}, "c": {"300 K": [0.014, 0.14, 1.4, 14], "600 K": [0.013, 0.13, 1.3, 13], "900 K": [0.013, 0.13, 1.3, 13]}}, "fermi_level_below_the_valence_band_top_eV": {"300 K": [-0.17, -0.11, -0.05, 0.02], "600 K": [-0.39, -0.27, -0.15, -0.02], "900 K": [-0.62, -0.44, -0.26, -0.07]}, "conductivity_mass_in_electron_masses": {"300 K": [2.3, 2.3, 2.3, 2.4], "600 K": [2.5, 2.5, 2.5, 2.6], "900 K": [2.7, 2.7, 2.7, 2.8]}, "seebeck_mass_in_electron_masses": {"300 K": [8.4, 8.3, 8.3, 7.6], "600 K": [6.4, 6.4, 6.4, 6.1], "900 K": [5.4, 5.4, 5.4, 5.2]}, "highest_power_factor_over_relaxation_time_1e10_W_per_m_K2_s": {"300 K": 35, "600 K": 56, "900 K": 67}, "doping_at_that_power_factor_per_cm3": {"300 K": 1e+21, "600 K": 1e+21, "900 K": 1e+21}, "seebeck_coefficient_at_that_power_factor_microvolt_per_K": {"300 K": 173, "600 K": 227, "900 K": 257}, "gap_of_these_bands_eV": 4.95}, "ground_state": {"method": "r²SCAN", "program": "dft", "energy_above_hull_meV_per_atom": 39, "magnetic_order": "none"}, "notes_on_the_results": {"notes": ["The bands are r²SCAN's, corrected by a fit to HSE06's own levels at 38 k-points. Near the edges the fit misses a point that is left out of it by about 1 meV, on average.", "The bands have a gap of 4.95 eV, against a gap of 3.76 eV in r²SCAN with spin–orbit coupling.", "Within 0.3 eV of their top, the valence bands have maxima at Γ (one valley, shared by 2 bands), at A (one valley, 0.01 eV lower) and at Γ (one valley, 0.03 eV lower). Valleys with a barrier of under 15 meV between them count as one. Where two bands cross, the interpolation can make the crossing look like a valley.", "The sums count the calculated bands' states within 1.2 eV of the band edges, with BoltzTraP2's limit on the Fermi function's argument (fd._FD_XMAX) set to 60. For the second set, our script finds the mean squared velocity at each energy in bins of 0.005 meV, on up to eight randomly shifted k-meshes.", "BoltzTraP2 interpolated the bands from 207 k-points that symmetry leaves distinct, and misses further points near the edges by about 1 meV. The crystal's lattice planes lie up to 9.2 Å apart, so each k-point near a band edge was put on a line of 16 across the zone, at right angles to those planes. As a check, the sums were repeated with lines of half as many, and with a Fourier series that is smoother from one line to the next, each time with other random shifts. That changes the given tables of Seebeck coefficients and conductivities by 3% or less, with a coefficient's size taken as at least 86 μV/K and at most 500.", "The highest power factor is sought among the dopings of 10¹⁷ to 10²¹ per cm³ that give the coefficient the carriers' own sign, and leave the Fermi level within 0.5 eV of the gap. At 300, 600 and 900 K it is still rising at one of those limits.", "The remaining notes are on the crystal's structure and ground state.", "The crystal lies 39 meV per atom above another structure of this formula, one from the Materials Project in space group P-1."]}, "run_times": {"this_property": ["r²SCAN+SOC single point with band energies, 3 runs (12 atoms, 48 k-points): from 5 s (bands at 8 k-points) to 40 s (bands at 112 k-points) on 16 vCPUs (AMD EPYC), summing to 57 s.", "Gaussian-process model of a hybrid's correction to the bands, 3 runs: 1 to 2 s each on 4 vCPUs (AMD EPYC), summing to 5 s.", "HSE06+SOC single point with band energies, 2 runs (12 atoms, 32 k-points, light settings): 3.1 min (bands at 12 k-points) and 4.7 min (bands at 18 k-points) on 16 vCPUs (AMD EPYC).", "r²SCAN+SOC single point with band energies (12 atoms, 48 k-points, bands at 109 k-points): 35 s on 16 vCPUs (Intel Xeon).", "BoltzTraP2, band interpolation and Boltzmann transport, 3 runs (12 atoms, 22 bands): from 23 s to 31 s (both of those: 207 irreducible k-points) on 4 vCPUs (AMD EPYC), summing to 82 s.", "BoltzTraP2, band interpolation and search for valleys (12 atoms, 22 bands, 104 irreducible k-points): 3 s on 4 vCPUs (AMD EPYC).", "Together these used 2.6 vCPU-hours."]}}